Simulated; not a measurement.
{"material": "R-3m Sb(0001) on P6/mmm LaZn₅(10-10)", "family": "joints between two conductors", "design": {"substrate": "LaZn5", "film": "Sb", "fit": 1}, "method": "One abrupt interface between two stoichiometric slabs in vacuum, at 0 K, with the film strained to the substrate. Indices are on the axes of each space group's standard setting. Each crystal was relaxed beforehand in r²SCAN+rVV10 in VASP. The learned potential PET-MAD ranked its faces and endings, and with D3 chose the arrangement, and but for magnetic metals and some other magnets set the film's thinning and inner displacements and each slab's far face, which DFT holds as they are. r²SCAN+rVV10 in our DFT code (PAW, 480 eV, dipole correction) relaxed up to 6 Å on each side of the interface, and the same atoms of each slab alone, for up to three pairs of endings. The values are those of the pair with the highest work of separation less the cost of its two cuts, which is the potential's less what the bare slabs gain in DFT.", "check_against_measurements": {"summary": "The works were compared with published values for 30 pairs. The 6 pairs of solid elements, whose values rest on estimated surface energies, were 0.27 J/m² off (root mean square), but the 24 of a metal on a carbide, nitride or boride, mostly measured as liquid drops and then raised by 28% (the median by which the solid metals' calculated surface energies exceed their liquids' measured surface tensions), were 1.3 J/m² too high on average, and their differences hardly beat predicting none (1.15 against 1.26 J/m²). The work functions of 41 faces, nearly all of elements, were 0.31 eV off, and 0.11 eV too low on average. Works between other compounds, and the distance, are unchecked. About a fifth of the library was added after this comparison: most of its magnets, ordered alloys and semimetals, every crystal of over 24 atoms, and those with Pr, Nd or a noble gas.", "properties": {"work of separation": {"bar": "missed, with an error in a change of 1.18 J/m², against a bar of 0.45 and 1.44 for predicting no change", "least_change_taken_as_resolved": "1.45 J/m²"}, "contact potential": {"bar": "missed, with an error in a change of 0.41 eV, against a bar of 0.30 and 0.82 for predicting no change", "least_change_taken_as_resolved": "0.45 eV"}}}, "warnings": ["Nothing tests how far the two crystals would react in time, or whether this interface could be grown. Other faces, endings or oxygen contents can give very different values."], "caution": "Some of these results are doubtful; see the notes after them.", "substrate": {"formula": "LaZn5", "space_group": "P6/mmm", "lattice_lengths_A": [5.41, 5.41, 4.183], "face": "(10-10)", "cells_in_the_ending": 1, "outer_planes_before_relaxing": "Zn, LaZn at 1.6 Å", "on_the_relaxed_bare_face": "each element's outermost atom lies at a depth of 0.0 Å for Zn and 1.5 Å for La", "bare_work_function_eV": 4.06}, "film": {"formula": "Sb", "space_group": "R-3m", "lattice_lengths_A": [4.33, 4.33, 11.337], "face": "(0001)", "cells_in_the_ending": 1, "outer_planes_before_relaxing": "Sb, Sb at 1.5 Å", "note": "The lattice lengths are the unstrained crystal's, and the bare levels the strained film's.", "bare_work_function_eV": 4.03}, "fit": "6 cells of Sb(0001) on 4 of LaZn₅(10-10), with [1-210] along [0001], in 90.5 Å² and 120 atoms; the film is strained by −3.4% and −3.8% in the plane and +5.0% along its normal", "values": {"work_of_separation_J_per_m2": 1.49, "shortest_distance_across_A": 2.5, "contact_potential_eV": -0.04}, "standard_errors": {}, "definitions": {"work_of_separation_J_per_m2": "The energy to part the interface into two relaxed slabs, with the film still strained.", "shortest_distance_across_A": "The shortest distance between an atom of the substrate and one of the film.", "contact_potential_eV": "The film's work function less the substrate's, on the bare faces that join."}, "search": ["the learned potential PET-MAD, with D3's dispersion, relaxed 30 placings of 3 pairs of endings, and has a work of separation of 1.52 J/m² for this one", "LaZn₅ ends, before relaxing and in one cell of its face, in Zn, LaZn at 1.6 Å", "Sb ends, before relaxing and in one cell of its face, in Sb, Sb at 1.5 Å"], "other_endings": ["in the same DFT with LaZn₅ ending in LaZn, Zn at 1.6 Å, Zn₂ at 2.3 Å, which ranks 0.24 J/m² behind: contact potential +0.88 eV and work of separation 1.13 J/m², with a bare work function of 3.15 eV for LaZn₅ and Sb–Zn nearest across (its joined cell's furthest atom, of Sb, moved 0.75 Å)", "in the same DFT with LaZn₅ ending in Zn, Zn₂ at 0.8 Å, Zn at 1.6 Å, which ranks 0.41 J/m² behind: contact potential −0.17 eV and work of separation 0.89 J/m², with a bare work function of 4.19 eV for LaZn₅ and Sb–Zn nearest across (its joined cell's furthest atom, of Zn, moved 0.86 Å)"], "bonding": "shortest distance across 2.50 Å (Sb–Zn, the film's atom first); contacts within 1.17 times their covalent radii and 0.7 Å of both atoms' shortest: Sb–Zn 17.7 per nm² at 2.50–2.93 Å, Sb–La 5.5 per nm² at 3.30–3.32 Å", "structure": {"cell_A": [[4.183, 0.0, 0.0], [0.0, 21.639, 0.0], [0.0, 0.0, 40.96]], "symbols": "Zn Zn Zn La Zn Zn Zn Zn Zn La Zn Zn Zn Zn Zn La Zn Zn Zn Zn Zn La Zn Zn Zn Zn Zn La Zn Zn Zn Zn Zn La Zn Zn Zn Zn Zn La Zn Zn Zn Zn Zn La Zn Zn Zn Zn Zn La Zn Zn Zn Zn Zn La Zn Zn Zn Zn Zn La Zn Zn Zn Zn Zn La Zn Zn Sb Sb Sb Sb Sb Sb Sb Sb Sb Sb Sb Sb Sb Sb Sb Sb Sb Sb Sb Sb Sb Sb Sb Sb Sb Sb Sb Sb Sb Sb Sb Sb Sb Sb Sb Sb Sb Sb Sb Sb Sb Sb Sb Sb Sb Sb Sb Sb", "substrate_atoms": 72, "positions_from_the_learned_potential_A": [[2.09, 1.28, 6.57], [2.09, 4.13, 6.57], [4.18, 2.7, 6.92], [0.0, 5.41, 8.58], [2.09, 2.7, 8.74], [4.18, 2.7, 10.21], [2.09, 4.07, 10.98], [2.09, 1.34, 10.98], [0.0, 5.41, 11.72], [0.0, 2.7, 13.29], [2.09, 5.41, 13.29], [4.18, 0.01, 14.86], [2.09, 1.4, 15.56], [2.09, 4.11, 15.65], [0.0, 2.84, 16.35], [0.0, 0.32, 18.05], [2.09, 2.75, 17.86], [2.09, 1.63, 20.08], [2.09, 6.69, 6.57], [2.09, 9.54, 6.57], [4.18, 8.11, 6.92], [0.0, 10.82, 8.58], [2.09, 8.11, 8.74], [4.18, 8.11, 10.21], [2.09, 9.48, 10.98], [2.09, 6.75, 10.98], [0.0, 10.82, 11.72], [0.0, 8.11, 13.29], [2.09, 10.82, 13.29], [0.0, 5.41, 14.88], [2.1, 6.73, 15.66], [2.09, 9.44, 15.56], [0.01, 8.01, 16.36], [0.01, 5.43, 18.13], [2.11, 8.24, 17.92], [0.03, 8.32, 19.58], [2.09, 12.1, 6.57], [2.09, 14.95, 6.57], [4.18, 13.52, 6.92], [0.0, 16.23, 8.58], [2.09, 13.52, 8.74], [4.18, 13.52, 10.21], [2.09, 14.89, 10.98], [2.09, 12.16, 10.98], [0.0, 16.23, 11.72], [0.0, 13.52, 13.29], [2.09, 16.23, 13.29], [0.0, 10.81, 14.73], [2.09, 12.17, 15.54], [2.09, 14.89, 15.64], [4.18, 13.55, 16.35], [0.0, 10.77, 17.75], [2.08, 13.34, 17.88], [4.16, 13.22, 19.52], [2.09, 17.51, 6.57], [2.09, 20.36, 6.57], [4.18, 18.93, 6.92], [0.0, 21.64, 8.58], [2.09, 18.93, 8.74], [4.18, 18.93, 10.21], [2.09, 20.3, 10.98], [2.09, 17.57, 10.98], [0.0, 21.64, 11.72], [0.0, 18.93, 13.29], [2.09, 21.64, 13.29], [4.18, 16.22, 14.88], [2.09, 17.58, 15.52], [2.09, 20.35, 15.63], [4.18, 19.0, 16.36], [4.18, 16.11, 18.1], [2.08, 18.7, 17.75], [4.18, 19.04, 19.0], [2.0, 18.98, 34.39], [4.09, 17.78, 32.81], [1.99, 16.58, 30.36], [4.08, 15.39, 28.78], [4.08, 17.79, 26.41], [2.02, 16.53, 24.7], [2.04, 19.06, 22.56], [4.14, 17.59, 21.26], [4.09, 15.37, 34.39], [2.0, 14.18, 32.81], [4.08, 12.98, 30.36], [1.99, 11.78, 28.78], [1.99, 14.18, 26.41], [4.09, 12.93, 24.89], [4.06, 15.19, 22.73], [2.07, 14.78, 20.36], [2.0, 11.77, 34.39], [4.09, 10.57, 32.81], [1.99, 9.37, 30.36], [4.08, 8.18, 28.78], [4.08, 10.57, 26.41], [2.02, 9.42, 24.52], [2.01, 11.82, 22.63], [4.11, 10.78, 20.95], [4.09, 8.16, 34.39], [2.0, 6.97, 32.81], [4.08, 5.76, 30.36], [1.99, 4.57, 28.78], [1.99, 6.97, 26.41], [4.07, 5.85, 24.85], [4.07, 8.14, 22.72], [2.11, 6.82, 20.48], [2.0, 4.55, 34.39], [4.09, 3.36, 32.81], [1.99, 2.16, 30.36], [4.08, 0.96, 28.78], [4.08, 3.36, 26.41], [1.99, 2.22, 24.78], [1.98, 4.78, 22.71], [4.06, 3.81, 20.99], [4.09, 0.95, 34.39], [2.0, 21.39, 32.81], [4.08, 20.19, 30.36], [1.99, 19.0, 28.78], [1.99, 21.39, 26.41], [4.09, 20.2, 24.86], [0.01, 1.08, 21.66], [2.09, 20.46, 19.97]], "relaxed_positions_A": [[2.09, 1.28, 6.57], [2.09, 4.13, 6.57], [4.18, 2.7, 6.92], [0.0, 5.41, 8.58], [2.09, 2.7, 8.74], [4.18, 2.7, 10.21], [2.09, 4.07, 10.98], [2.09, 1.34, 10.98], [0.0, 5.41, 11.72], [0.0, 2.7, 13.29], [2.09, 5.41, 13.29], [4.18, -0.0, 14.98], [2.09, 1.4, 15.62], [2.09, 4.11, 15.7], [-0.0, 2.92, 16.43], [-0.01, 0.38, 18.21], [2.09, 2.84, 17.94], [2.08, 1.75, 20.18], [2.09, 6.69, 6.57], [2.09, 9.54, 6.57], [4.18, 8.11, 6.92], [0.0, 10.82, 8.58], [2.09, 8.11, 8.74], [4.18, 8.11, 10.21], [2.09, 9.48, 10.98], [2.09, 6.75, 10.98], [0.0, 10.82, 11.72], [0.0, 8.11, 13.29], [2.09, 10.82, 13.29], [-0.0, 5.38, 14.92], [2.09, 6.71, 15.5], [2.09, 9.49, 15.53], [-0.0, 7.95, 16.23], [-0.01, 5.59, 18.21], [2.09, 8.11, 17.54], [-0.01, 8.71, 21.04], [2.09, 12.1, 6.57], [2.09, 14.95, 6.57], [4.18, 13.52, 6.92], [0.0, 16.23, 8.58], [2.09, 13.52, 8.74], [4.18, 13.52, 10.21], [2.09, 14.89, 10.98], [2.09, 12.16, 10.98], [0.0, 16.23, 11.72], [0.0, 13.52, 13.29], [2.09, 16.23, 13.29], [-0.0, 10.84, 14.91], [2.09, 12.12, 15.67], [2.09, 14.84, 15.7], [4.18, 13.3, 16.5], [-0.0, 10.36, 18.13], [2.09, 13.32, 17.98], [4.18, 13.28, 19.53], [2.09, 17.51, 6.57], [2.09, 20.36, 6.57], [4.18, 18.93, 6.92], [0.0, 21.64, 8.58], [2.09, 18.93, 8.74], [4.18, 18.93, 10.21], [2.09, 20.3, 10.98], [2.09, 17.57, 10.98], [0.0, 21.64, 11.72], [0.0, 18.93, 13.29], [2.09, 21.64, 13.29], [4.18, 16.23, 14.89], [2.09, 17.57, 15.64], [2.09, 20.37, 15.72], [4.18, 19.08, 16.45], [4.18, 16.12, 18.07], [2.09, 18.78, 17.91], [4.18, 19.01, 19.27], [2.08, 18.68, 35.02], [4.17, 17.48, 33.44], [2.07, 16.28, 30.99], [4.16, 15.09, 29.41], [4.16, 17.48, 27.04], [2.07, 16.17, 25.14], [2.08, 18.91, 22.74], [4.17, 17.32, 21.52], [4.17, 15.07, 35.02], [2.08, 13.87, 33.44], [4.16, 12.67, 30.99], [2.07, 11.48, 29.41], [2.07, 13.88, 27.04], [4.16, 12.66, 25.52], [4.16, 15.0, 23.27], [2.09, 14.85, 20.29], [2.08, 11.46, 35.02], [4.17, 10.27, 33.44], [2.07, 9.07, 30.99], [4.16, 7.87, 29.41], [4.16, 10.27, 27.04], [2.07, 9.07, 25.2], [2.07, 11.66, 23.23], [4.17, 11.31, 21.33], [4.17, 7.86, 35.02], [2.08, 6.66, 33.44], [4.16, 5.46, 30.99], [2.07, 4.27, 29.41], [2.07, 6.66, 27.04], [4.16, 5.44, 25.52], [4.16, 7.72, 23.43], [2.08, 7.62, 19.99], [2.08, 4.25, 35.02], [4.17, 3.05, 33.44], [2.07, 1.85, 30.99], [4.16, 0.66, 29.41], [4.16, 3.06, 27.04], [2.07, 1.87, 25.45], [2.07, 5.31, 23.07], [4.17, 4.32, 21.28], [4.17, 0.64, 35.02], [2.08, 21.09, 33.44], [4.16, 19.89, 30.99], [2.07, 18.69, 29.41], [2.07, 21.09, 27.04], [4.16, 19.86, 25.49], [-0.01, 1.55, 21.77], [2.09, 20.45, 20.22]], "largest_force_eV_per_A": 0.083}, "notes_on_the_results": {"warnings": ["Sb has few states at its Fermi level, which its faces, strain or doping can therefore move, and it's calculated without spin–orbit coupling.", "The joined cell has rearranged, moving an atom of Zn in LaZn₅ by 2.4 Å and an atom of Sb in Sb by 1.8 Å, and another search could end elsewhere.", "The crystals have begun to react or mix, and the values include that. These atoms have lost at least half of their shortest bonds to their own crystal, and are bonded to the other: 2 Zn of LaZn₅ (from Zn to Sb) and 3 Sb of Sb (from Sb to Zn)."]}, "run_times": ["structure search with the learned potential PET-MAD and D3 (120 atoms): 254 s on 16 vCPUs (AMD EPYC).", "r²SCAN+rVV10 relaxation of a slab in our DFT code, 7 runs (48 to 120 atoms): 77 to 1,387 s each on 16 vCPUs (Intel Xeon).", "r²SCAN+rVV10 single point of a slab in our DFT code, 6 runs (72 to 120 atoms): 146 to 599 s each on 60 vCPUs (AMD EPYC, Intel Xeon).", "r²SCAN+rVV10 single point of a slab in our DFT code (48 atoms): 128 s on 16 vCPUs (AMD EPYC)."]}